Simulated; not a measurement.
{"material": "amorphous Si₆₆H₃₄ at 2.218 g/cm³", "nominal_atomic_percent": {"H": 34.0, "Si": 66.0}, "how_its_cells_were_made": "Learned potentials (NEPs) cooled 6 melts of about 130 atoms (starting temperature 1800 to 2100 K) at 4 to 300 K/ps, at the stated density. Of several coolings of each, the amorphous one of lowest energy was annealed by the learned potential PET-MAD. The amorphous ones were 5 from NEP89 and 1 from the NEP fitted to PBEsol. VASP, in r²SCAN+rVV10 without spin, then relaxed each glass's atoms at 0 K. Springs hindered gas molecules from forming while it was hot. The density is an input. So fast a quench leaves far more dangling bonds than a real film has, and the composition may really crystallise or unmix.", "cell": "Number 5 of 6. One cell's values scatter about the glass's.", "atoms_in_the_cell": {"H": 44, "Si": 85}, "structure": {"method": "A learned potential's quench, last relaxed in r²SCAN+rVV10 by our DFT code.", "cubic_cell_side_angstrom": 12.21, "positions_angstrom": {"H": [[7.38, 0.27, 8.5], [2.9, 2.03, 3.84], [9.41, 2.25, 8.74], [9.61, 5.77, 7.81], [4.05, 10.03, 3.58], [1.34, 9.94, 7.33], [11.29, 4.85, 11.57], [9.16, 0.32, 5.82], [2.42, 9.59, 5.03], [7.33, 2.53, 9.18], [11.9, 11.74, 5.98], [6.87, 3.24, 11.39], [12.18, 0.73, 2.56], [9.66, 5.08, 3.06], [8.33, 1.14, 4.27], [10.33, 4.06, 1.46], [8.8, 2.62, 6.18], [9.78, 1.09, 11.19], [1.98, 12.09, 3.27], [3.01, 11.46, 1.18], [9.16, 3.93, 11.53], [5.26, 4.69, 6.54], [10.8, 5.98, 0.77], [1.22, 5.45, 0.34], [11.77, 4.75, 1.71], [1.76, 5.36, 6.02], [2.92, 6.25, 1.95], [5.04, 9.75, 6.21], [0.07, 5.05, 4.57], [3.02, 0.85, 5.64], [12.18, 3.24, 3.52], [10.58, 1.84, 1.12], [7.92, 1.62, 10.51], [8.83, 4.48, 9.25], [4.87, 8.82, 8.39], [0.62, 2.25, 5.22], [3.91, 8.58, 5.12], [3.96, 7.86, 3.18], [10.09, 0.69, 7.37], [10.02, 2.69, 3.71], [1.74, 11.97, 6.93], [11.42, 7.17, 3.47], [10.93, 0.97, 9.6], [2.51, 9.42, 2.32]], "Si": [[2.58, 10.04, 0.97], [2.95, 3.36, 11.87], [4.43, 0.44, 5.39], [2.04, 5.66, 3.0], [0.19, 7.12, 10.25], [9.29, 7.08, 8.42], [0.46, 10.45, 12.19], [6.16, 5.45, 3.07], [4.49, 4.86, 0.39], [2.68, 1.08, 2.72], [4.71, 0.44, 1.8], [6.0, 8.88, 1.09], [11.5, 4.27, 7.36], [7.65, 10.33, 1.8], [0.42, 9.44, 10.09], [7.33, 5.27, 5.13], [4.22, 9.09, 11.89], [11.69, 10.79, 4.85], [10.92, 7.2, 12.14], [0.81, 2.63, 6.65], [0.19, 7.53, 6.5], [11.45, 3.62, 10.78], [6.45, 4.67, 11.48], [7.5, 5.62, 1.18], [9.84, 9.54, 5.41], [9.46, 8.73, 1.68], [8.73, 11.27, 12.19], [4.06, 7.41, 6.0], [5.36, 0.18, 11.79], [6.9, 8.58, 4.4], [10.75, 10.23, 9.02], [1.58, 2.23, 1.12], [3.6, 8.06, 8.16], [5.8, 2.21, 4.81], [7.95, 2.12, 1.51], [9.4, 5.82, 4.32], [1.88, 1.06, 9.94], [1.65, 6.74, 11.94], [5.14, 10.54, 10.38], [7.06, 10.85, 3.99], [9.34, 1.44, 3.24], [10.57, 8.65, 7.37], [5.86, 2.34, 2.49], [11.06, 12.07, 3.01], [8.4, 11.27, 5.81], [4.39, 3.92, 5.58], [4.0, 1.69, 10.71], [11.32, 5.66, 5.52], [7.55, 0.94, 11.77], [1.04, 9.08, 4.9], [4.36, 4.11, 2.55], [9.07, 8.03, 3.82], [0.61, 6.02, 8.25], [7.42, 3.17, 6.16], [0.7, 0.57, 11.87], [3.87, 6.83, 11.62], [6.39, 3.19, 8.25], [4.03, 6.19, 9.44], [11.05, 0.16, 8.37], [6.18, 5.37, 9.27], [9.98, 3.58, 8.98], [0.59, 3.92, 2.37], [7.15, 11.22, 7.73], [5.41, 7.64, 2.92], [2.46, 4.76, 8.66], [6.38, 7.17, 6.15], [2.15, 9.84, 8.59], [3.81, 11.51, 8.73], [5.04, 11.07, 6.88], [3.02, 3.08, 7.19], [1.43, 3.39, 10.17], [8.98, 9.79, 10.43], [0.47, 8.28, 1.01], [0.62, 7.59, 3.19], [10.93, 1.67, 11.9], [7.81, 7.69, 0.32], [9.21, 7.52, 10.72], [10.62, 10.69, 1.19], [4.46, 1.78, 8.47], [6.99, 9.54, 9.32], [9.02, 4.02, 0.8], [2.92, 5.6, 5.11], [0.98, 0.67, 7.82], [7.05, 7.37, 8.34], [4.85, 11.28, 3.6]]}}, "density": {"method": "It's an input.", "g_per_cm3": 2.22}, "pressure": {"method": "The static pressure at that density, in r²SCAN+rVV10 by our DFT code.", "known_error": "It was within 1.5 GPa of VASP's in 19 films. It depends on the quench, and isn't a prediction of a deposited film's stress.", "gpa": 7.5}, "thermal_conductivity": {"method": "Calculated by the harmonic theory of Allen and Feldman, in r²SCAN+rVV10 without spin, by our plane-wave PAW DFT code. That relaxed the cell's atoms again at its volume, to 0.003 eV/Å, and found its force constants by perturbation theory, at 500 eV and the k-point (¼, ¼, ¼). They were interpolated to 4×4×4 wavevectors, with the long-ranged forces of the Born charges. A mode's diffusivity sums its couplings to the others by the heat flux, and we gave that sum's delta function a Gaussian's standard deviation of 1.2 meV, which is four spacings of the lower half of the modes. The modes have Bose–Einstein statistics, and the structure is frozen at every temperature. Anharmonicity, the long free paths of sound waves, any electrons' heat and a film's interfaces are left out.", "known_error": "It failed its check, and can read far too low. For 17 films of silicon nitride, silicon and carbon at room temperature, it gave a median 0.7 of the measured value, and 0.4 to 1.0 for eight in ten. It told them apart no better than one constant does. Hydrogenated silicon came out at a third of the measured value, and a bulk diamond-like carbon at under a tenth. Three carbon films read 0.8 to 1.5 at room temperature, and 0.4 to 0.9 at 100 K.", "at_300_k_w_per_m_k": 0.566, "along_x_y_and_z_at_300_k_w_per_m_k": [0.553, 0.551, 0.596], "by_temperature_w_per_m_k": {"100 K": 0.349, "150 K": 0.442, "200 K": 0.501, "250 K": 0.54, "300 K": 0.566, "400 K": 0.598, "500 K": 0.614, "600 K": 0.624}}, "dielectric_response": {"method": "Perturbation theory in r²SCAN+rVV10 by our DFT code, on a shifted 2×2×2 mesh, with the ions' part from the harmonic modes at Γ. One soft mode can dominate that part in a cell.", "known_error": "These weren't checked against measurements, and defect levels in a quenched cell's gap can inflate them. In 16 cells the electronic constant was a median 7% above that of a method in VASP, and the static one 11%.", "electronic_dielectric_constant": 13.1, "static_dielectric_constant": 15.7, "mean_born_charges_e": {"H": -0.61, "Si": 0.32}}, "run_times": ["r²SCAN+rVV10 relaxation, perturbation theory with a field and Allen–Feldman sums in our DFT code (129 atoms): 1,732 s on 16 vCPUs (AMD EPYC)."]}